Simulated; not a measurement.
{"formula": "Be2(AsO4)(OH)·2H2O", "space_group": "P2_1/c", "property": "Bader charges", "method": {"name": "r²SCAN+rVV10, with Bader's analysis of the density", "program": "our DFT code", "known_error": "In our tests on over 100 crystals, our DFT code's and VASP's mean charges of an element differed by 0.01 e in the median, and by about 0.3 e at most, in perchlorates, where our DFT code's match a calculation with all the electrons."}, "notes": ["Sites are numbered by element in the order of the structure's list, and are given only where an element's atoms differ by 0.05 e or more.", "A Bader charge is not an oxidation state: in a salt it's usually smaller, and in an alloy it also counts how the atoms share the space.", "Our own script averages the atoms' charges, and gives any maximum of the density on a bond between two like atoms of a non-metal or metalloid to those atoms.", "The remaining notes are on the crystal's structure and ground state.", "The gap in r²SCAN+rVV10 is typically 20 to 30% too narrow, by our tests."], "structure": {"cell": {"a": 6.441, "b": 11.032, "c": 9.048, "beta": 117.18}, "sites": [["Be", "4e", 0.0806, 0.1949, 0.0515], ["Be", "4e", 0.3195, 0.0774, 0.6257], ["H", "4e", 0.2059, 0.0189, 0.9858], ["H", "4e", 0.2177, 0.1891, 0.7785], ["H", "4e", 0.3008, 0.6585, 0.759], ["H", "4e", 0.3186, 0.5422, 0.8691], ["H", "4e", 0.4258, 0.0854, 0.1246], ["As", "4e", 0.0771, 0.6153, 0.2057], ["O", "4e", 0.0793, 0.7425, 0.6387], ["O", "4e", 0.086, 0.6171, 0.3945], ["O", "4e", 0.1693, 0.0456, 0.4292], ["O", "4e", 0.222, 0.1969, 0.6738], ["O", "4e", 0.2683, 0.1001, 0.0307], ["O", "4e", 0.319, 0.5403, 0.2326], ["O", "4e", 0.4114, 0.5993, 0.8383]], "relaxed_in": "r²SCAN+rVV10", "starting_structure": "a measured one from the Crystallography Open Database"}, "values": {"mean_charges_e": {"Be": 1.77, "H": 0.65, "As": 2.88, "O": -1.38}, "charges_of_unlike_sites_e": {"H1": 0.65, "H2": 0.61, "H3": 0.66, "H4": 0.66, "H5": 0.66, "O1": -1.35, "O2": -1.36, "O3": -1.36, "O4": -1.49, "O5": -1.36, "O6": -1.35, "O7": -1.38}, "mean_basin_volumes_Å3": {"Be": 1.4, "H": 1.7, "As": 7.6, "O": 17.0}}, "ground_state": {"method": "r²SCAN+rVV10", "program": "our DFT code", "energy_above_hull_meV_per_atom": 0, "magnetic_order": "none"}, "notes_on_the_results": {"notes": ["The basins leave out 4% of the cell, where the density is under 0.001 electrons per bohr³."]}, "run_times": {"this_property": ["Our DFT code, r²SCAN+rVV10 single point with Bader charges (60 atoms, 72 k-points): 33 s on 16 vCPUs (AMD EPYC)."]}}